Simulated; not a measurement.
{"formula": "Cu2CdSnSe3S", "space_group": "Cm", "property": "surface energy and work function", "of": {"face": "(0 0 1)", "terminations": ["half a plane of Cu, with 2 Se at 1.31 Å beneath it as cut", "half a plane of Cu, with SeS at 1.17 Å beneath it as cut"]}, "method": {"name": "r²SCAN on a slab", "program": "dft", "known_error": "In our r²SCAN tests, work functions were 0.2 eV too low on average and up to 0.7 (37 faces of 16 crystals), and five elements' mean surface energies within 21% of measurement; compounds' are untested."}, "notes": ["The surface stress is rough: in our test on one face of a metal, it went from 0.8 to 1.9 N/m with the mesh and the thickness.", "The cut leaves half of one plane on each side, and a face that ends in a whole plane can have very different values.", "The cut breaks 9.0 Cu–Se (2.43 to 2.45 Å) and 3.0 Cu–S (2.28 Å) bonds per nm², for the two new faces together.", "The slab's two sides differ, so its energy and stress are their means, and any pair of numbers is in the order of the terminations.", "The slab is bare and stoichiometric. A learned potential (PET-OMat) chose its cut and starting positions, from which r²SCAN relaxed it, with its middle held. A reconstruction may have been missed, and no other thickness was tried.", "The values leave out spin–orbit coupling.", "The remaining notes are on the crystal's structure and ground state.", "r²SCAN puts Cu's and Ag's filled d levels too high, so such a compound's gap is typically 0.6 to 1.1 eV too narrow, and can close."], "caution": "Some of these results are doubtful; see the notes after them.", "values": {"mean_surface_energy_J_per_m2": 0.28, "work_function_eV": null, "mean_tensile_surface_stress_averaged_over_directions_N_per_m": 0.0, "outer_atoms_move_out_from_slab_middle_A": [{"Cu": -1.23}, {"Cu": -1.1}]}, "structure": {"cell": {"a": 8.172, "b": 8.185, "c": 6.962, "beta": 125.59}, "sites": [["Cu", "4b", 0, 0.2357, 0], ["Cd", "2a", 0.4854, 0, 0.4789], ["Sn", "2a", 0.9977, 0, 0.4849], ["Se", "2a", 0.6104, 0, 0.2018], ["Se", "4b", 0.1355, 0.2452, 0.7686], ["S", "2a", 0.0995, 0, 0.2129]], "relaxed_in": "r²SCAN", "starting_structure": "a calculated one from the Open Quantum Materials Database", "slab": {"atoms": 24, "thickness_A": 17.0, "surface_cell": {"a": 5.78, "b": 5.78, "gamma": 90.1}}}, "ground_state": {"method": "r²SCAN", "program": "dft", "energy_above_hull_meV_per_atom": 13, "magnetic_order": "none"}, "notes_on_the_results": {"notes": ["The crystal has next to no gap, but the slab has one of 0.50 eV, and its Fermi level is taken at the middle of that. So its levels are unreliable, and aren't given as values.", "Relaxing moves Cu atoms by up to 1.2 Å, so the values are of a face that has rearranged, and may no longer end as it was cut.", "The atoms of so soft a crystal can stay where the learned potential left them, with forces under the limit, so the outer atoms' moves are unsure."]}, "run_times": {"this_property": ["The learned potential PET-OMat, first guess at the structure, which DFT may not use (8 atoms): 10 s on 4 vCPUs (AMD EPYC).", "The learned potential PET-OMat, screening and relaxations of candidate slabs, 3 runs (at most 112 atoms): from 59 s (1 face) to 4.1 min (13 faces) on 16 vCPUs, summing to 6.1 min.", "r²SCAN relaxation in a fixed cell (24 atoms, 49 k-points, cell with vacuum, 4 steps): 2.1 min on 16 vCPUs (Intel Xeon).", "r²SCAN single point (24 atoms, 100 k-points, cell with vacuum): 7 s on one H100 GPU.", "r²SCAN single point (8 atoms, 1,200 k-points): 71 s on 4 vCPUs (AMD EPYC 9R45).", "r²SCAN single point with band energies (24 atoms, 100 k-points, bands at 38 k-points, cell with vacuum): 1.9 min on 16 vCPUs (AMD EPYC).", "r²SCAN relaxation in a fixed cell, 4 runs (cell with vacuum): from 76 s (24 atoms, 36 k-points, 7 steps) to 5.0 min (48 atoms, 24 k-points, 7 steps) on 16 vCPUs (AMD EPYC), summing to 12 min.", "r²SCAN single point, 6 runs: from 42 s (8 atoms, 1,024 k-points) to 3.4 min (48 atoms, 48 k-points, cell with vacuum) on 16 vCPUs (AMD EPYC), summing to 12 min.", "r²SCAN single point with band energies, 2 runs (cell with vacuum): 86 s (24 atoms, 64 k-points, bands at 20 k-points) and 4.1 min (48 atoms, 48 k-points, bands at 17 k-points) on 16 vCPUs (AMD EPYC).", "Together these used 11 vCPU-hours and 7 s of an H100.", "These runs were for 5 cuts of its faces together."]}}